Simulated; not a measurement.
{"title": "Later ligand exchange, on amorphous InGaZnO₄ with 6.9 OH per nm²: first Ti(OiPr)₄ binds at O–H and loses OiPr as iPrOH; and in this step the grafted group loses OiPr as iPrOH to another O–H", "sort": "later ligand exchange", "process": "Steps of this sort occur in a precursor's half-cycle of atomic layer deposition. These molecules and this surface are one of many combinations that were calculated for comparison, and need not be a working process.", "equation": "O–H* + O–Ti(OiPr)₃* → (O)₂Ti(OiPr)₂* + iPrOH", "notation": "A star marks what is bound to the surface. The atoms before a grafted atom count the surface's hydrogens that its ligands have taken, and it may be bonded to more. OiPr is isopropoxo.", "surface": "amorphous InGaZnO₄ with 6.9 OH per nm², carrying the product of O–H* + Ti(OiPr)₄ → O–Ti(OiPr)₃* + iPrOH. Its Ti atom is bonded to one O and one OH of the face's own", "molecules": ["Ti(OiPr)₄, tetraisopropoxotitanium (TTIP)", "iPrOH, isopropanol"], "series": [{"series": "on several surfaces: first Ti(OiPr)₄ binds at X–H and loses OiPr as iPrOH; and in this step the grafted group loses OiPr as iPrOH to another X–H", "what_changes": "the surface", "here": "amorphous InGaZnO₄ with 6.9 OH per nm²"}, {"series": "on amorphous InGaZnO₄ with 6.9 OH per nm²: first TiL₄ binds at O–H and loses L as HL; and in this step the grafted group loses L as HL to another O–H", "what_changes": "the ligand L", "here": "OiPr"}, {"series": "on amorphous InGaZnO₄ with 6.9 OH per nm²: Ti(OiPr)₄ loses one OiPr after another, the first as it arrives from the gas", "what_changes": "the number of ligands already lost", "here": 1}], "method": {"slab": "The slab was cut from a glass that the learned potential PET-MAD-S 1.6 quenched from the melt, and that r²SCAN+rVV10 relaxed to zero stress. Its lower part is held, and carries three split water molecules. That potential placed the water, and annealed the slab, and r²SCAN+rVV10 then chose among several forms. This is one patch of 1.2 nm² of one glass, whose sites differ from each other and from other patches'. For this record DFT relaxed all but the 49 held atoms of the slab's 138 (Ga₁₂In₁₂TiZn₁₂C₉H₃₄O₅₈), in a periodic cell of 10.83 by 10.76 Å at 88° (1.16 nm²) that is 30 Å high.", "dft": "Plane-wave PAW DFT in our DFT code, with a cutoff of 540 eV (around which the plane waves fade out), the Γ point alone, Gaussian smearing of 0.01 eV and a dipole correction. Each gas is one molecule in a box, at the same cutoff. Structures were converged on r²SCAN+rVV10's own forces, to 0.03 eV/Å unless a doubt says otherwise, by our optimiser, in which a learned potential only chooses the next point. Each energy is then a single point with a search for lower electronic states, magnetic ones included. The values in HSE06-D3(BJ), rev-vdW-DF2, RPBE and ωB97M-V are such single points on r²SCAN+rVV10's structures, and not those methods' own minima or saddles. RPBE has no dispersion term, so can put a state that dispersion binds, as it does a large adsorbed molecule, far too high.", "search": "Paths were searched with the potential PET-MAD (PET-MAD-S 1.6, learned from r²SCAN without spin), with D3(BJ) added. From 15 choices of reacting atoms it relaxed 196 poses with the bonds half made, tried to climb from 32 of them to saddles, and drove the bonds from 20 other starts, and found 29 paths, repeats included. The choices were of these sorts: at an OH bonded to one Ga and one Ti, with that group's own hydrogen; at an OH bonded to two Zn, with that group's own hydrogen; at an O atom bonded to two Ga and one Zn, with the proton of a neighbour, an OH bonded to two Zn; at an O atom bonded to one Ga, one In and one Zn, with the proton of a neighbour, an OH bonded to two Zn. A second learned potential made 189 further searches for saddles. The path that is given began as the second potential's proposal. 10 of the lowest paths were then tried in DFT. The record gives one that runs downhill from the gas if there is one, and otherwise the lowest, preferring those without side reactions. Each saddle has a negative curvature in DFT, and was followed down on both sides. A lower path, or another reaction altogether, may exist.", "zero_point_terms": "They are harmonic, from the vibrations of 13 atoms at and around the reacting bonds, with all the others held. Each is for r²SCAN+rVV10's own states, and needn't suit a method whose value is between others. None is given for a value whose free molecule isn't wholly among those atoms.", "warnings": "The optimiser's points go through the program's interface for dynamics, which can warn of a trajectory's energy whenever the search jumps to an unrelated structure. A real change of electronic state at a given structure shows against its single point, and is then listed as a doubt."}, "known_errors": ["This sort of step missed our check against measurements. Against 4 measured apparent activation energies, of silanes with silica's OH and of water with Al–CH₃, with zero-point terms added, r²SCAN+rVV10 was off by 0.27 eV on average (31% of their mean size), and too low in 2. On the same structures the error was 0.26 eV (30%) in HSE06-D3(BJ), 0.28 eV (33%) in rev-vdW-DF2, 0.48 eV (56%) in RPBE. Of 5 differences over 0.3 eV between those cases, r²SCAN+rVV10 had the right sign in 3, and was off by 0.45 eV (55%) on average. One reference was measured in supercritical CO₂, and one is our slope through two measured rates. No barrier of a metal precursor, or on a nitride, was checked. As a rough test of energies, one molecule's ligand exchanges in r²SCAN+rVV10 released this share of a whole cycle's measured heat, which includes the film's condensation: 72% for Al₂O₃.", "In 97 random steps of this kind, searched with one potential, a second search with twice the tries found a path more than 0.1 eV lower, or one with no barrier, in 16, where barriers averaged 0.9 eV. Three slower ones hadn't ended, and neither search can find a mechanism that wasn't among its routes.", "On our structures, mostly of non-metals, VASP's single points repeated 133 of r²SCAN+rVV10's barriers to 0.008 eV on average (1% of their mean size), and 159 reaction energies to 0.012 eV (1%). A finer k-mesh moved such values by under 0.01 eV on average (under 1%), and by 0.17 eV at most.", "Energies are electronic ones, extrapolated to no smearing, with no zero-point, thermal or entropy terms and no spin–orbit coupling. They hold for this slab and coverage, and the slab's size wasn't varied for this case."], "doubts": ["Some of these results are doubtful; see the notes after them."], "reacting_bonds": {"site_and_mechanism": "at an OH bonded to one Ga and one Ti, with that group's own hydrogen", "bonds_to_form": ["H101–O131"], "bonds_to_break": ["O66–H101"], "bonds_free_to_break_or_stay": ["Ga81–O131", "Ti105–O131"]}, "outcome": "One saddle was found on the path. The path's largest rise is from the surface before the step to the products apart.", "values": [{"quantity": "barrier", "definition": "The energy of the saddle less that of the surface before the step. The path itself starts 0.54 eV above the latter, and no barrier between those two was calculated.", "eV": {"r²SCAN+rVV10": 0.66, "HSE06-D3(BJ)": 0.64, "rev-vdW-DF2": 0.61, "RPBE": 0.67, "ωB97M-V": 0.65}, "agreement": "The slab's 4 methods with dispersion span 0.05 eV, or 8% of r²SCAN+rVV10's value.", "zero_point_term_to_add_eV": {"r²SCAN+rVV10": -0.04}}, {"quantity": "reverse barrier", "definition": "The energy of the saddle less that of the path's end.", "eV": {"r²SCAN+rVV10": 0.54, "HSE06-D3(BJ)": 0.61, "rev-vdW-DF2": 0.53, "RPBE": 0.69, "ωB97M-V": 0.56}, "agreement": "The slab's 4 methods with dispersion span 0.08 eV, or 15% of r²SCAN+rVV10's value.", "zero_point_term_to_add_eV": {"r²SCAN+rVV10": -0.05}}, {"quantity": "largest rise", "definition": "Each method's own largest rise from one state to a later one, between the reactants and the products, among the states that it calculated. In r²SCAN+rVV10 it's from the surface before the step to the products apart.", "eV": {"r²SCAN+rVV10": 1.09, "HSE06-D3(BJ)": 0.9, "rev-vdW-DF2": 0.87, "RPBE": 0.67, "ωB97M-V": 1.05}, "agreement": "The slab's 4 methods with dispersion span 0.22 eV, or 20% of r²SCAN+rVV10's value."}, {"quantity": "reaction energy", "definition": "The energy of the products apart less that of the surface before the step. It's negative where the step releases energy. The surface after was relaxed from this path's end, and may not be in its lowest form.", "eV": {"r²SCAN+rVV10": 1.09, "HSE06-D3(BJ)": 0.9, "rev-vdW-DF2": 0.87, "RPBE": -0.35, "ωB97M-V": 1.05}, "agreement": "The slab's 4 methods with dispersion agree on the sign, and span 0.22 eV, or 20% of r²SCAN+rVV10's value. RPBE, without dispersion, has the opposite sign to r²SCAN+rVV10."}, {"quantity": "reaction energy before anything leaves", "definition": "The energy of the path's end less that of the surface before the step.", "eV": {"r²SCAN+rVV10": 0.12, "HSE06-D3(BJ)": 0.02, "rev-vdW-DF2": 0.08, "RPBE": -0.01, "ωB97M-V": 0.09}, "agreement": "The slab's 4 methods with dispersion agree on the sign, and span 0.10 eV, or 83% of r²SCAN+rVV10's value.", "zero_point_term_to_add_eV": {"r²SCAN+rVV10": 0.01}}, {"quantity": "desorption energy of what leaves", "definition": "The energy of the products apart less that of the path's end. It includes the surface's relaxation afterwards, and no barrier to it was searched for.", "eV": {"r²SCAN+rVV10": 0.97, "HSE06-D3(BJ)": 0.88, "rev-vdW-DF2": 0.79, "RPBE": -0.34, "ωB97M-V": 0.96}, "agreement": "The slab's 4 methods with dispersion agree on the sign, and span 0.18 eV, or 19% of r²SCAN+rVV10's value. RPBE, without dispersion, has the opposite sign to r²SCAN+rVV10."}], "notes": ["A separate search over sites and conformers found no product of this equation alone that lies more than 0.05 eV below this path's.", "No rate is given, since the barrier or the vibrations that were calculated don't support one."], "states": {"about": "All of these are r²SCAN+rVV10's, unless a key names another method. An atom's number is its place in the cell, and a bonded neighbour is any atom within about 1.3 times the sum of the covalent radii, which at a saddle can be a mere contact. Energies count from the surface before the step, with any arriving gas far away. An imaginary wavenumber is from DFT's curvature along a direction that the optimiser's model gave, so its size is a lower limit. Stiff vibrations are the harmonic ones above 1300 cm⁻¹, of the atoms around the reacting bonds alone. A slab's gap and edges are those of the whole thin slab at its k-points, surface states and underside included, so they aren't the material's own. Where a molecule has no bound empty level, its LUMO is a state of its box. The dipole is the whole cell's, and is positive where its positive end is on top.", "in_order": [{"state": "the surface before the step", "is": "a minimum", "energy_eV": 0.0, "lengths_Å": {"H101–O131": 3.28, "O66–H101": 0.97, "Ga81–O131": 1.94, "Ti105–O131": 2.04}, "stiff_vibrations_per_cm": [1312, 1372, 3032, 3753], "bonded_neighbours_Å": {"O66": "H101 0.97, Ga81 1.96, Ti105 2.10", "Ga81": "O79 1.87, O67 1.89, O131 1.94, O69 1.96, O66 1.96", "H101": "O66 0.97", "Ti105": "O97 1.77, O120 1.83, O109 1.85, O131 2.04, O66 2.10", "O131": "C129 1.44, Ga81 1.94, Ti105 2.04"}, "bader_charges_e": {"O66": -1.26, "Ga81": 1.98, "H101": 0.58, "Ti105": 2.29, "O131": -1.23}, "gap_eV": {"r²SCAN+rVV10": 1.87, "HSE06-D3(BJ)": 3.02}, "band_edges_from_the_vacuum_eV": {"r²SCAN+rVV10": {"highest_filled": -5.49, "lowest_empty": -3.62}, "HSE06-D3(BJ)": {"highest_filled": -6.33, "lowest_empty": -3.31}}, "dipole_e_Å": -0.12}, {"state": "the path's start", "is": "a minimum", "energy_eV": 0.54, "lengths_Å": {"H101–O131": 2.19, "O66–H101": 0.97, "Ga81–O131": 2.03, "Ti105–O131": 4.41}, "other_bonds_since_the_reactants": "Ga70–O131 formed"}, {"state": "the saddle", "is": "a saddle", "energy_eV": 0.66, "lengths_Å": {"H101–O131": 1.77, "O66–H101": 0.99, "Ga81–O131": 2.41, "Ti105–O131": 4.33}, "angles_deg": {"O66–H101–O131": 133, "Ga81–O131–H101": 62, "Ti105–O131–H101": 16}, "imaginary_wavenumber_per_cm": 77, "stiff_vibrations_per_cm": [1348, 2916, 3306], "bonded_neighbours_Å": {"O66": "H101 0.99, Ga81 1.90, Ti105 1.94", "Ga81": "O79 1.84, O67 1.85, O69 1.87, O66 1.90", "H101": "O66 0.99", "Ti105": "O97 1.74, O120 1.79, O109 1.80, O66 1.94", "O131": "C129 1.42, Ga70 1.98"}, "bader_charges_e": {"O66": -1.28, "Ga81": 1.95, "H101": 0.64, "Ti105": 2.26, "O131": -1.24}, "gap_eV": {"r²SCAN+rVV10": 1.92, "HSE06-D3(BJ)": 3.06}, "dipole_e_Å": 0.37, "other_bonds_since_the_reactants": "Ga70–O131 formed"}, {"state": "the path's end", "is": "a minimum", "energy_eV": 0.12, "lengths_Å": {"H101–O131": 1.0, "O66–H101": 1.64, "Ga81–O131": 2.99, "Ti105–O131": 4.28}, "stiff_vibrations_per_cm": [1305, 1348, 1555, 2966, 3106], "bonded_neighbours_Å": {"O66": "Ga81 1.81, Ti105 1.84", "Ga81": "O66 1.81, O67 1.83, O79 1.84, O69 1.89", "H101": "O131 1.00", "Ti105": "O97 1.78, O120 1.80, O109 1.83, O66 1.84", "O131": "H101 1.00, C129 1.45, Ga70 2.23"}, "bader_charges_e": {"O66": -1.25, "Ga81": 1.92, "H101": 0.63, "Ti105": 2.26, "O131": -1.2}, "gap_eV": {"r²SCAN+rVV10": 1.93, "HSE06-D3(BJ)": 3.09}, "dipole_e_Å": 0.19, "other_bonds_since_the_reactants": "Ga70–O131 formed"}, {"state": "the surface after the step", "is": "a minimum", "bonded_neighbours_Å": {"O66": "Ga81 1.79, Ti105 1.81", "Ga81": "O66 1.79, O79 1.84, O67 1.86, O69 1.90", "Ti105": "O97 1.79, O120 1.81, O66 1.81, O109 1.85"}, "bader_charges_e": {"O66": -1.22, "Ga81": 1.93, "Ti105": 2.26}, "gap_eV": {"r²SCAN+rVV10": 1.93, "HSE06-D3(BJ)": 3.09}, "band_edges_from_the_vacuum_eV": {"r²SCAN+rVV10": {"highest_filled": -5.68, "lowest_empty": -3.75}, "HSE06-D3(BJ)": {"highest_filled": -6.51, "lowest_empty": -3.42}}, "dipole_e_Å": -0.18}, {"state": "the leaving gas", "is": "a molecule of C₃H₈O", "lengths_Å": {"H101–O131": 0.96}, "stiff_vibrations_per_cm": [1339, 1391, 2950, 3812], "bonded_neighbours_Å": {"H101": "O131 0.96", "O131": "H101 0.96, C129 1.43"}, "bader_charges_e": {"H101": 0.55, "O131": -1.11}, "homo_lumo_gap_eV": {"r²SCAN+rVV10": 6.3, "HSE06-D3(BJ)": 6.89}}]}, "structures": {"about": "Positions in Å of the reacting groups and the atoms that hold them, with the vacuum along +z. The slab is periodic in its plane, so two bonded atoms may be printed a cell apart. The minima and saddles are r²SCAN+rVV10's.", "the path's start": "O66 6.62 6.37 17.04; O67 8.37 7.92 15.57; O69 10.23 6.57 16.93; Ga70 8.45 3.44 15.18; O79 9.23 5.18 14.91; Ga81 8.48 6.19 16.32; O97 6.15 9.20 17.09; H101 6.34 5.45 17.10; Ti105 5.70 7.78 18.00; O109 3.93 7.47 17.98; O120 6.38 7.82 19.67; C128 9.19 3.56 19.05; C129 7.91 3.76 18.27; C130 7.13 2.46 18.15; O131 8.20 4.30 16.98; H132 8.99 3.20 20.06; H133 9.73 4.52 19.14; H134 9.83 2.83 18.54; H135 7.29 4.49 18.81; H136 6.89 2.07 19.14; H137 6.20 2.59 17.59; H138 7.72 1.71 17.61", "the saddle": "O66 6.82 6.26 17.03; O67 8.46 7.98 15.40; O69 10.25 6.60 16.91; Ga70 8.43 3.40 15.25; O79 9.23 5.13 14.99; Ga81 8.54 6.32 16.21; O97 6.28 9.07 17.11; H101 6.86 5.29 17.20; Ti105 5.81 7.63 17.97; O109 4.04 7.31 17.89; O120 6.43 7.65 19.66; C128 8.54 2.09 18.39; C129 7.86 3.45 18.30; C130 6.36 3.29 18.50; O131 8.17 4.10 17.08; H132 8.41 1.67 19.39; H133 9.60 2.15 18.16; H134 8.07 1.41 17.68; H135 8.25 4.09 19.11; H136 6.14 2.77 19.44; H137 5.84 4.25 18.54; H138 5.93 2.70 17.68", "the path's end": "O66 7.01 6.13 17.16; O67 8.47 7.98 15.20; O69 10.25 6.66 16.88; Ga70 8.41 3.33 15.19; O79 9.17 5.02 15.23; Ga81 8.51 6.44 16.19; O97 6.43 8.95 17.16; H101 7.50 4.57 17.33; Ti105 5.95 7.42 17.94; O109 4.16 7.09 17.72; O120 6.36 7.46 19.69; C128 8.24 1.65 18.51; C129 7.57 3.00 18.51; C130 6.06 2.90 18.51; O131 8.03 3.73 17.35; H132 8.07 1.15 19.46; H133 9.31 1.75 18.34; H134 7.80 1.04 17.71; H135 7.90 3.58 19.38; H136 5.71 2.40 19.42; H137 5.60 3.89 18.48; H138 5.71 2.33 17.65"}, "notes_on_the_results": {"doubts": ["The path's start lies 0.54 eV above the surface before the step. No path up to it was converged, so a higher saddle may lie there.", "The path starts where Ti105–O131 parted already. No path up to there was converged, so a higher saddle may come first."]}, "run_times": ["search for the lowest product with the learned potential PET-MAD and D3(BJ), 2 runs (138 to 150 atoms): 800 to 884 s each on 16 vCPUs (AMD EPYC).", "first guesses at the step's saddles with the learned potential PET-MAD and D3(BJ), 2 runs (138 to 150 atoms): 1,113 to 1,157 s each on 16 vCPUs (AMD EPYC).", "relaxations with a learned potential, and not DFT, 2 runs (126 to 138 atoms): 28 to 60 s each on one shared H100.", "checks of the proposed structures with the learned potential PET-MAD and D3(BJ), 3 runs (138 to 150 atoms): 73 to 205 s each on 8 vCPUs (AMD EPYC, Intel Xeon).", "r²SCAN+rVV10 relaxation in our DFT code, with the learned potential PET-MAD choosing the steps, 11 runs (105 to 138 atoms): 44 to 195 s each on 16 vCPUs (AMD EPYC, Intel Xeon).", "r²SCAN+rVV10 single point in our DFT code, with a search for lower electronic states, 15 runs (105 to 138 atoms): 77 to 233 s each on 16 vCPUs (AMD EPYC, Intel Xeon).", "r²SCAN+rVV10 relaxation of a molecule in our DFT code, with the learned potential PET-MAD choosing the steps (45 atoms): 53 s on 16 vCPUs (AMD EPYC).", "r²SCAN+rVV10 single point of a molecule in our DFT code, with a search for lower electronic states (45 atoms): 74 s on 16 vCPUs (AMD EPYC).", "search for the step's paths with the learned potential PET-MAD and D3(BJ) (138 atoms): 8,798 s on 16 vCPUs (AMD EPYC).", "searches for saddles and their ends with a learned potential, and not DFT, 3 runs (138 atoms): 44 to 570 s each on one shared H100.", "turning groups about their bonds, with no energies: 3 s on 4 vCPUs (AMD EPYC).", "r²SCAN+rVV10 search for saddles and their ends in our DFT code, with the learned potential PET-MAD choosing the steps (138 atoms): 2,180 s on 16 vCPUs (AMD EPYC).", "r²SCAN+rVV10 relaxation of a molecule in our DFT code, with the learned potential PET-MAD choosing the steps, 2 runs (12 atoms): 36 to 70 s each on 8 vCPUs (AMD EPYC 9755, Intel Xeon).", "r²SCAN+rVV10 single point of a molecule in our DFT code, with a search for lower electronic states, 2 runs (12 atoms): 51 to 73 s each on 8 vCPUs (AMD EPYC 9755, Intel Xeon).", "rev-vdW-DF2 single point of a molecule in our DFT code, with a search for lower electronic states (12 atoms): 36 s on 8 vCPUs (Intel Xeon).", "RPBE single point of a molecule in our DFT code, with a search for lower electronic states (12 atoms): 28 s on 8 vCPUs (Intel Xeon).", "HSE06-D3(BJ) single point of a molecule in our DFT code, with a search for lower electronic states (12 atoms): 60 s on 8 vCPUs (Intel Xeon).", "ωB97M-V single point of a molecule in our DFT code, with a search for lower electronic states (12 atoms): 124 s on 8 vCPUs (Intel Xeon).", "rev-vdW-DF2 single point in our DFT code, with a search for lower electronic states (138 atoms): 59 s on 16 vCPUs (AMD EPYC).", "RPBE single point in our DFT code, with a search for lower electronic states (138 atoms): 48 s on 16 vCPUs (Intel Xeon).", "HSE06-D3(BJ) single point in our DFT code, with a search for lower electronic states (138 atoms): 16 s on one H100.", "ωB97M-V single point in our DFT code, with a search for lower electronic states (138 atoms): 29 s on one H100.", "rev-vdW-DF2 single points on 3 structures in our DFT code, with a search for lower electronic states (138 atoms): 203 s on 16 vCPUs (AMD EPYC).", "RPBE single points on 3 structures in our DFT code, with a search for lower electronic states (138 atoms): 107 s on 16 vCPUs (AMD EPYC).", "HSE06-D3(BJ) single points on 3 structures in our DFT code, with a search for lower electronic states (138 atoms): 42 s on one H100.", "ωB97M-V single points on 3 structures in our DFT code, with a search for lower electronic states (138 atoms): 80 s on one H100.", "r²SCAN+rVV10 force constants by finite differences in our DFT code, 4 runs (126 to 138 atoms): 441 to 1,432 s each on 16 vCPUs (AMD EPYC, Intel Xeon).", "r²SCAN+rVV10 force constants by finite differences in our DFT code (12 atoms): 151 s on 8 vCPUs (Intel Xeon)."]}